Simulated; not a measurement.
{"formula": "InWO4", "space_group": "Cmmm", "property": "vacancy", "of": {"defect": "In vacancy", "charge": 0}, "method": {"name": "r²SCAN+U (U = 3 eV on W) supercell, relaxed in a fixed cell", "program": "dft", "known_error": ""}, "notes": ["It is in a ferromagnetic supercell of 96 atoms that repeats every 11.5 Å.", "In the compound the chemical potential of In is at most its element's, and wherever it is lower, the vacancy costs less by as much.", "Only the neutral defect was calculated, though in a crystal with a gap a charged one may cost less.", "The values leave out spin–orbit coupling.", "The remaining notes are on the crystal's structure and ground state.", "The gap in r²SCAN+U may be too narrow, but a U on Mo or W can also open a gap in a crystal that is really a metal.", "The magnetic orders were compared without spin–orbit coupling, which is strong on W, and can change which is lowest.", "r²SCAN+U can choose the wrong magnetic order, or give one to a crystal that really has none.", "A U can give moments to a compound with one d electron that really has none, as it does the metal SrVO₃, and VO₂, whose ions really pair."], "caution": "Some of these results are doubtful; see the notes after them.", "structure": {"cell": {"a": 6.641, "b": 6.765, "c": 3.235}, "sites": [["In", "2a", 0, 0, 0], ["W", "2c", 0.5, 0, 0.5], ["O", "4h", 0.2141, 0, 0.5], ["O", "4i", 0, 0.318, 0]], "relaxed_in": "r²SCAN+U (U = 3 eV on W)", "starting_structure": "a calculated one, made by putting other elements into a structure from the Materials Project or the Crystallography Open Database and relaxing it with the learned potential PET-OMat"}, "values": {"formation_energy_with_its_atom_put_in_its_element_eV": 3.93, "element_as": "tetragonal In (space group I4/mmm)", "change_of_net_moment_muB": -3.0}, "ground_state": {"method": "r²SCAN+U", "program": "dft", "energy_above_hull_meV_per_atom": 0, "magnetic_order": "ferromagnetic", "kind_of_order_is_decided_in_this_method": false}, "notes_on_the_results": {"notes": ["Those differ slightly, which adds to the error of any difference between the runs, and can by itself fail a check.", "Relaxing moves the nearest atoms: 6 O by between 0.03 Å inwards and 0.26 Å outwards.", "The crystal's gap in r²SCAN+U is 2.06 eV, and the vacancy leaves 2.0 empty states in it, about 1.7 eV above the valence band.", "If In's charge in the crystal is +3, as was assumed, its vacancy leaves three holes. A U can hold them on single atoms, so relaxations were started with them on chosen atoms, and with none chosen. In the lowest, they go mainly to 2 W at 3.7 Å and 1 W at 5.9 Å from the empty site. The moment within those atoms' spheres is 0.0 μB, against 0.4 in the crystal. Of the three starts, one ended in that state. The start on 3 W at 3.7 Å ended with them on 3 W at 3.7 Å, 0.10 eV higher, and with a net moment of 9.0 μB in the cell against the lowest's 13.0. The start on 2 W at 3.7 Å and 1 W at 5.9 Å ended with them on 3 W at 3.7 Å, 0.36 eV higher. No start put a lone hole on a single anion. Other placements may be lower.", "A learned potential (PET-OMat) gave DFT its first guess, and found no other low minimum by pushing the atoms around this vacancy. Four further starting structures for DFT had a new bond between two of the vacancy's anions, or one anion moved into the empty site. One of the second kind gave the lowest form. Also relaxed: the same site from a starting structure with an anion in the empty site, 0.04 eV higher (its largest move is W's 0.20 Å); the same site from a starting structure with bonded anions, 0.07 eV higher, or less, since a start of its electrons didn't finish (its largest move is W's 0.20 Å); the same site from its first guess, 0.36 eV higher (its largest move is W's 0.17 Å).", "The remaining notes are on the crystal's structure and ground state.", "The magnetic order is undecided, since the lowest states are too close to rank with confidence.", "The gap depends on the order: in r²SCAN+U and on the same k-points, another state, with opposed spins and no net moment, has a gap that is 0.12 eV wider.", "A U works against bonds between atoms of Mo or W, and favours moments in their place. In this crystal, atoms of Mo or W have moments, and their polyhedra share edges or faces. Not all such neighbours really bond. But if these do, their moments, their couplings and the gap may be false, and a form with shorter bonds may be more stable. An oxide may also seem much more stable than it is: of 36 with such moments, the U lowered the energy above the hull in 28, and by over 100 meV per atom in 11."]}, "run_times": {"this_property": ["The learned potential PET-OMat, relaxations of a supercell with a vacancy (95 atoms, 1 defect position): 1.8 min on 16 vCPUs (AMD EPYC).", "r²SCAN+U relaxation in a fixed cell, 13 runs (4 k-points, spin-polarised): from 83 s (96 atoms, 5 steps) to 7.0 min (95 atoms, 17 steps) on 16 vCPUs (AMD EPYC), summing to 53 min.", "r²SCAN+U single point, 2 runs (6 atoms, spin-polarised): 6 s (64 k-points) and 9 s (256 k-points) on 4 vCPUs (AMD EPYC).", "r²SCAN+U single point, 6 runs (95 atoms, 16 k-points, spin-polarised): 92 s to 2.3 min each on 16 vCPUs (AMD EPYC), summing to 11 min.", "r²SCAN+U relaxation in a fixed cell, with its SCF unconverged, 2 runs (95 atoms, 4 k-points, spin-polarised): 12 min and 14 min (2 steps) on 16 vCPUs (AMD EPYC).", "r²SCAN+U relaxation in a fixed cell, 2 runs (95 atoms, 4 k-points, spin-polarised): 23 min (16 steps) and 88 min (13 steps) on 16 vCPUs (AMD EPYC).", "Together these used 54 vCPU-hours.", "Its runs, timed or not, include those on the perfect crystal, but not any shared ones behind its element's energy."]}}